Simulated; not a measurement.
{"material": "amorphous SiO₂/largely crystalline HfO₂ with an oxide layer of Nb, at 10.9×10¹⁴ cations/cm²", "family": "thinner and thicker dipole layers between amorphous silica and largely crystalline hafnia", "design": {"dopant": "Nb", "codopant": null, "share": 50, "cations": 12}, "added_cations_1e14_per_cm2": {"Nb": 10.88}, "method": "Learned potentials made this structure. NEP89 quenched the two films, and PET-MAD relaxed them, and then, with every mass set to 25 u, melted the middle of the stack at 5000 K, held it at 3200 K for 4.5 ps, cooled it to 1400 K in 9 ps and then to 100 K, and relaxed it. r²SCAN at 500 eV (PAW, Γ point, dipole correction) then relaxed it for up to 12 steps, towards 0.12 eV/Å. Atoms tagged 0 stayed where the potentials put them, and those tagged 2 moved as one body. The undoped stacks' and crystalline oxides' values were calculated beforehand in the DFT code, with the same PAW files. A threshold shift is the vacuum step of a blank, which is the same stack with a layer of HfO₂, less this stack's. The blank's layer has as many cations as this one. What HSE06 adds to the blank is taken from a blank with eight. No cell was tested for whether bonds still join the silica to the hafnia.", "check_against_measurements": "At this dose the method failed its check. With La, Al and Y, mean shifts from the blank were 0.37 V off, where predicting no shift gives 0.29, though the three came out in the measured order. From the stack with no layer, which wasn't the check's zero, they were 0.20 V off. The measured values were interpolated or scaled from other doses, and the other elements and quantities are unchecked at this one. No measured shift was compared for Nb.", "limits": "There is no silicon channel, gate metal or fixed charge, and the layer was put at the interface by hand. The potentials have no explicit long-range electrostatics. PET-MAD's energies favour large dipoles more than r²SCAN's do, so it probably exaggerates differences between layers. The slab's free faces can set its gap. The melt's height is fixed by an assumed volume for each oxide, which the added thickness mostly repeats.", "note": "This is one small glass. Its step scatters from glass to glass by 0.6 to 1.2 V, depending on the layer, so only the mean of many is a prediction. A state's shares are as the DFT code divides it among the atoms, and another division would give other shares.", "zero_of_the_shifts": "The blank only adds HfO₂ to HfO₂, which should shift nothing, yet its vacuum step lies 0.41 ± 0.05 V from that of the stack with no layer, for an unknown cause. So the zero of these shifts is unsure by about that much, and those from the blank were mostly more negative than the measured ones.", "threshold_shift_of_all_cells_V": {"mean": -0.447, "standard_error": 0.063, "cells": 127, "mean_from_the_stack_with_no_layer": -0.03}, "r2SCAN": {"vacuum_step_hafnia_less_silica_eV": -1.27, "slab_gap_eV": 3.065, "highest_filled_state_shares": {"O": 0.94, "Si": 0.0, "Hf": 0.06, "Nb": 0.0}, "lowest_empty_state_shares": {"O": 0.31, "Si": 0.01, "Hf": 0.02, "Nb": 0.67}, "threshold_shift_V": -0.676, "largest_force_left_eV_per_angstrom": 0.111, "dopants": {"Nb": {"effective_coordination_number": 4.84, "oxygen_bond_angstrom": 1.924, "share_of_its_oxygens_on_Si": 0.3, "share_of_its_oxygens_on_Hf": 0.39}}, "Si_O_Si_bridges": 41, "oxygens_on_one_Si": 14, "O_O_bonds": 0}, "structure_from_the_learned_potentials": {"cell_angstrom": [10.5, 10.5, 31.0], "elements": "O O O O O Si O Si O O O O Si O Si O Si O Si O O O O Si O Si Si Si O Si O O O Si O Si Si O Si Si O O Si O O Si O Si O O O O O O O Si Si O O O O Si O O O O O O Si O O Si O O O O Hf O Hf Hf Hf Hf O O O O O O O Hf O O O O O O Hf O Hf Hf O O O O O O Hf O O O O Hf O Hf O O O Hf O Hf O O O O Hf O O O O O Hf Hf Hf O O Hf Hf O O Hf O Hf Hf Hf O O O O Nb O O O Nb Nb O O O O O O O Nb O O O Nb O O Nb O O O Nb Nb O Nb O Nb O Nb O O O O O Nb", "tags": "111010001010100110011111111010010001111111010010001100111010000001000010112111222221212221211121221211112122112121212222221122122212111112112112111111111111111111111111111111111111111111", "positions_angstrom": [[4.343, 2.292, 9.811], [2.518, 7.57, 9.632], [4.907, 6.877, 10.154], [7.817, 4.798, 7.81], [0.422, 4.367, 11.801], [1.522, 1.25, 6.059], [5.402, 3.393, 7.553], [4.64, 0.647, 6.19], [4.288, 1.006, 12.947], [2.52, 8.545, 5.239], [3.558, 4.872, 9.446], [1.077, 5.396, 6.539], [4.343, 0.703, 9.264], [9.558, 6.74, 7.771], [8.636, 4.002, 6.653], [9.562, 0.99, 9.26], [10.061, 5.673, 11.472], [3.071, 0.876, 5.945], [10.462, 2.067, 8.412], [1.147, 2.007, 14.56], [5.398, 9.357, 15.149], [7.403, 6.633, 9.466], [9.481, 10.451, 18.525], [5.28, 3.182, 10.906], [10.435, 1.708, 11.635], [6.406, 10.47, 15.75], [5.493, 0.636, 11.919], [1.106, 8.886, 5.956], [6.098, 4.386, 10.153], [4.436, 5.568, 5.558], [0.708, 10.421, 5.496], [0.746, 2.96, 9.547], [4.964, 9.688, 5.556], [10.241, 6.297, 6.351], [1.336, 2.779, 5.453], [6.415, 6.548, 13.485], [3.4, 6.311, 10.208], [6.339, 10.012, 12.685], [2.996, 4.34, 12.452], [9.862, 0.438, 10.786], [2.837, 5.777, 11.644], [9.528, 5.342, 9.977], [2.011, 4.146, 6.086], [0.437, 9.703, 10.788], [1.316, 8.785, 7.583], [4.153, 4.334, 8.037], [2.325, 2.935, 11.837], [5.995, 3.208, 6.028], [0.04, 7.7, 5.573], [4.352, 5.691, 7.178], [6.56, 10.145, 17.313], [8.587, 10.375, 11.608], [7.597, 3.036, 5.922], [9.241, 5.176, 5.684], [2.999, 10.255, 9.117], [0.843, 2.953, 11.161], [6.247, 6.015, 10.402], [9.753, 3.099, 7.394], [6.533, 6.237, 11.941], [5.626, 4.54, 5.163], [3.855, 8.33, 7.478], [4.02, 8.399, 5.848], [4.667, 7.1, 5.112], [5.421, 1.825, 5.424], [1.115, 1.322, 7.604], [5.11, 10.46, 10.49], [2.792, 3.655, 7.439], [5.012, 0.698, 7.774], [2.661, 8.774, 8.5], [3.067, 4.83, 5.044], [4.549, 3.914, 12.166], [8.626, 5.834, 8.739], [4.075, 7.898, 20.297], [4.018, 0.209, 20.381], [2.25, 1.987, 25.955], [3.905, 2.71, 20.314], [5.643, 1.582, 20.568], [7.223, 5.289, 19.992], [7.5, 8.385, 25.528], [2.248, 5.798, 24.433], [0.499, 8.386, 25.531], [0.5, 3.134, 25.53], [7.5, 6.912, 24.14], [9.109, 0.33, 22.249], [0.499, 9.636, 23.946], [3.426, 2.44, 15.528], [0.5, 1.663, 24.14], [5.75, 7.24, 25.954], [0.5, 4.386, 23.948], [0.573, 4.394, 18.527], [9.247, 9.679, 25.901], [5.865, 5.605, 22.178], [2.331, 5.523, 22.329], [0.449, 0.234, 20.525], [9.248, 1.987, 25.954], [9.2, 3.507, 18.309], [4.0, 8.384, 25.531], [7.498, 1.662, 24.14], [2.317, 6.726, 20.658], [5.749, 5.798, 24.432], [9.265, 8.306, 21.838], [4.018, 4.496, 17.006], [2.301, 0.263, 22.282], [0.831, 5.293, 20.354], [2.249, 7.238, 25.956], [5.778, 8.175, 22.054], [5.748, 0.549, 24.43], [9.249, 7.238, 25.956], [5.77, 0.285, 22.248], [9.697, 6.0, 18.512], [3.997, 4.384, 23.949], [0.477, 9.252, 21.903], [7.499, 9.635, 23.944], [4.012, 9.375, 21.845], [3.997, 9.634, 23.947], [0.805, 8.441, 17.178], [2.247, 9.68, 25.904], [2.248, 0.549, 24.431], [0.5, 6.913, 24.141], [9.249, 0.55, 24.429], [5.749, 1.989, 25.955], [5.748, 4.43, 25.906], [1.013, 8.328, 19.944], [9.209, 5.353, 22.317], [7.499, 3.134, 25.531], [3.999, 1.662, 24.141], [7.442, 2.62, 20.232], [3.999, 6.911, 24.144], [7.497, 4.385, 23.947], [2.246, 4.429, 25.907], [7.555, 4.162, 21.774], [9.249, 5.799, 24.431], [7.551, 9.306, 21.846], [5.727, 3.037, 22.03], [8.632, 8.103, 17.24], [2.279, 1.454, 20.583], [3.928, 4.068, 21.839], [9.249, 4.428, 25.904], [2.248, 8.197, 22.118], [9.184, 1.485, 20.523], [5.75, 9.68, 25.904], [0.419, 4.101, 21.884], [7.779, 9.305, 18.528], [3.999, 3.134, 25.532], [6.944, 5.287, 14.342], [2.417, 8.062, 13.531], [2.27, 6.17, 18.595], [2.165, 2.962, 22.061], [8.901, 5.33, 14.537], [6.54, 3.83, 17.321], [0.802, 5.307, 16.594], [7.493, 7.79, 13.708], [3.816, 8.311, 14.802], [0.759, 9.706, 18.634], [2.515, 4.507, 13.998], [9.251, 2.906, 21.936], [4.084, 5.462, 20.327], [5.017, 1.781, 18.26], [7.844, 10.385, 14.933], [8.376, 5.596, 16.498], [3.552, 7.35, 16.366], [8.06, 9.516, 13.286], [9.998, 9.094, 13.448], [0.531, 2.738, 20.036], [5.587, 6.602, 18.47], [5.726, 6.8, 20.591], [9.944, 6.844, 14.946], [1.817, 10.472, 12.845], [0.948, 8.756, 12.399], [7.468, 0.109, 20.206], [2.95, 10.064, 15.212], [8.964, 5.632, 12.652], [3.932, 6.127, 17.787], [4.999, 2.697, 16.763], [5.934, 1.509, 15.59], [7.894, 4.776, 18.177], [2.042, 0.448, 18.576], [1.507, 3.605, 15.493], [7.154, 8.054, 20.011], [10.095, 6.966, 16.869], [6.25, 2.042, 11.556], [1.514, 3.06, 17.268], [0.358, 7.068, 11.638], [10.033, 3.93, 14.802], [4.943, 7.05, 13.902], [2.739, 1.003, 14.088]]}, "structure_after_r2SCAN": {"cell_angstrom": [10.5, 10.5, 31.0], "elements": "O O O O O Si O Si O O O O Si O Si O Si O Si O O O O Si O Si Si Si O Si O O O Si O Si Si O Si Si O O Si O O Si O Si O O O O O O O Si Si O O O O Si O O O O O O Si O O Si O O O O Hf O Hf Hf Hf Hf O O O O O O O Hf O O O O O O Hf O Hf Hf O O O O O O Hf O O O O Hf O Hf O O O Hf O Hf O O O O Hf O O O O O Hf Hf Hf O O Hf Hf O O Hf O Hf Hf Hf O O O O Nb O O O Nb Nb O O O O O O O Nb O O O Nb O O Nb O O O Nb Nb O Nb O Nb O Nb O O O O O Nb", "tags": "111010001010100110011111111010010001111111010010001100111010000001000010112111222221212221211121221211112122112121212222221122122212111112112112111111111111111111111111111111111111111111", "positions_angstrom": [[4.353, 2.263, 9.809], [2.552, 7.581, 9.652], [4.932, 6.856, 10.214], [7.817, 4.798, 7.81], [0.479, 4.34, 11.76], [1.522, 1.25, 6.059], [5.402, 3.393, 7.553], [4.64, 0.647, 6.19], [4.384, 0.998, 12.849], [2.52, 8.545, 5.239], [3.551, 4.882, 9.435], [1.077, 5.396, 6.539], [4.365, 0.68, 9.262], [9.558, 6.74, 7.771], [8.636, 4.002, 6.653], [9.564, 0.986, 9.238], [10.112, 5.645, 11.442], [3.071, 0.876, 5.945], [10.462, 2.067, 8.412], [1.274, 1.94, 14.481], [5.542, 9.283, 15.086], [7.4, 6.648, 9.436], [9.715, 10.357, 18.433], [5.331, 3.154, 10.848], [10.496, 1.657, 11.614], [6.568, 10.385, 15.67], [5.609, 0.622, 11.854], [1.106, 8.886, 5.956], [6.09, 4.358, 10.038], [4.436, 5.568, 5.558], [0.708, 10.421, 5.496], [0.767, 2.945, 9.537], [4.964, 9.688, 5.556], [10.241, 6.297, 6.351], [1.336, 2.779, 5.453], [6.541, 6.472, 13.409], [3.418, 6.305, 10.22], [6.452, 10.027, 12.657], [3.067, 4.303, 12.414], [9.929, 0.403, 10.733], [2.862, 5.748, 11.644], [9.509, 5.313, 9.973], [2.011, 4.146, 6.086], [0.517, 9.686, 10.699], [1.316, 8.785, 7.583], [4.153, 4.334, 8.037], [2.38, 2.906, 11.807], [5.995, 3.208, 6.028], [0.04, 7.7, 5.573], [4.352, 5.691, 7.178], [6.755, 10.061, 17.23], [8.646, 10.313, 11.507], [7.597, 3.036, 5.922], [9.241, 5.176, 5.684], [3.016, 10.243, 9.132], [0.89, 2.916, 11.148], [6.271, 5.97, 10.364], [9.753, 3.099, 7.394], [6.645, 6.034, 11.893], [5.626, 4.54, 5.163], [3.855, 8.33, 7.478], [4.02, 8.399, 5.848], [4.667, 7.1, 5.112], [5.421, 1.825, 5.424], [1.115, 1.322, 7.604], [5.203, 10.433, 10.436], [2.792, 3.655, 7.439], [5.012, 0.698, 7.774], [2.661, 8.774, 8.5], [3.067, 4.83, 5.044], [4.616, 3.892, 12.109], [8.626, 5.834, 8.739], [4.322, 7.79, 20.209], [4.289, 0.096, 20.293], [2.513, 1.847, 25.861], [4.174, 2.598, 20.23], [5.91, 1.47, 20.507], [7.46, 5.21, 19.938], [7.762, 8.245, 25.434], [2.511, 5.658, 24.339], [0.762, 8.246, 25.437], [0.763, 2.994, 25.436], [7.763, 6.772, 24.046], [9.372, 0.201, 22.154], [0.762, 9.496, 23.852], [3.577, 2.362, 15.409], [0.763, 1.523, 24.047], [6.013, 7.1, 25.86], [0.763, 4.246, 23.854], [0.783, 4.305, 18.447], [9.51, 9.539, 25.808], [6.112, 5.48, 22.096], [2.593, 5.393, 22.235], [0.702, 0.132, 20.43], [9.511, 1.847, 25.86], [9.432, 3.411, 18.223], [4.263, 8.244, 25.438], [7.761, 1.522, 24.046], [2.566, 6.615, 20.573], [6.012, 5.658, 24.338], [9.511, 8.186, 21.727], [4.221, 4.42, 16.88], [2.56, 0.133, 22.178], [1.09, 5.182, 20.263], [2.512, 7.098, 25.863], [6.034, 8.043, 21.973], [6.011, 0.409, 24.336], [9.512, 7.098, 25.862], [6.032, 0.155, 22.157], [9.916, 5.915, 18.453], [4.26, 4.244, 23.855], [0.722, 9.138, 21.803], [7.762, 9.495, 23.851], [4.259, 9.25, 21.752], [4.26, 9.494, 23.853], [1.008, 8.34, 17.094], [2.51, 9.54, 25.811], [2.511, 0.409, 24.337], [0.762, 6.773, 24.047], [9.512, 0.41, 24.335], [6.012, 1.849, 25.861], [6.011, 4.29, 25.813], [1.268, 8.232, 19.852], [9.471, 5.224, 22.218], [7.762, 2.994, 25.437], [4.262, 1.522, 24.048], [7.698, 2.542, 20.129], [4.262, 6.771, 24.05], [7.76, 4.245, 23.853], [2.509, 4.289, 25.814], [7.822, 4.045, 21.694], [9.512, 5.659, 24.338], [7.806, 9.189, 21.753], [5.989, 2.912, 21.953], [8.816, 8.016, 17.168], [2.547, 1.336, 20.486], [4.188, 3.952, 21.748], [9.512, 4.288, 25.81], [2.493, 8.071, 22.033], [9.447, 1.378, 20.43], [6.012, 9.54, 25.81], [0.682, 3.974, 21.789], [7.991, 9.244, 18.442], [4.262, 2.994, 25.438], [7.054, 5.272, 14.354], [2.523, 8.014, 13.447], [2.531, 6.091, 18.501], [2.422, 2.832, 21.962], [9.033, 5.245, 14.516], [6.729, 3.701, 17.291], [0.984, 5.216, 16.513], [7.595, 7.739, 13.552], [3.956, 8.25, 14.691], [0.992, 9.615, 18.545], [2.639, 4.464, 13.97], [9.511, 2.776, 21.851], [4.343, 5.354, 20.239], [5.171, 1.672, 18.118], [8.014, 10.294, 14.873], [8.55, 5.481, 16.464], [3.758, 7.281, 16.257], [8.185, 9.468, 13.199], [10.123, 9.084, 13.358], [0.77, 2.631, 19.944], [5.831, 6.479, 18.375], [5.972, 6.683, 20.508], [10.075, 6.77, 14.893], [1.957, 10.407, 12.743], [1.068, 8.729, 12.301], [7.715, 0.029, 20.122], [3.086, 10.001, 15.116], [9.048, 5.588, 12.645], [4.173, 6.049, 17.669], [5.174, 2.608, 16.652], [6.105, 1.425, 15.477], [8.085, 4.647, 18.124], [2.29, 0.338, 18.483], [1.655, 3.536, 15.437], [7.375, 7.975, 19.907], [10.28, 6.888, 16.813], [6.342, 2.038, 11.47], [1.733, 2.964, 17.202], [0.406, 7.04, 11.563], [10.178, 3.848, 14.763], [5.058, 6.997, 13.762], [2.865, 0.956, 14.019]]}, "run_times": ["melt and quench of 2 cells with the learned potential PET-MAD, 64 runs (186 atoms): 3,165 to 6,610 s each on 4 vCPUs (AMD EPYC, Intel Xeon).", "r²SCAN relaxation, 128 runs (186 atoms): 113 to 1,153 s each on 16 vCPUs (AMD EPYC, Intel Xeon).", "HSE06 single point, 4 runs (186 atoms): 591 to 1,228 s each on 16 vCPUs (AMD EPYC, Intel Xeon)."]}